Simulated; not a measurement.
{"material": "P6₃/mmc AuSn(0001) on P-3m1 Sb₂Te(0001)", "family": "joints between two conductors", "design": {"substrate": "Sb2Te", "film": "AuSn", "fit": 1}, "method": "One abrupt interface between two stoichiometric slabs in vacuum, at 0 K, with the film strained to the substrate. Indices are on the axes of each space group's standard setting. Each crystal was relaxed beforehand in r²SCAN+rVV10 in VASP. The learned potential PET-MAD ranked its faces and endings, and with D3 chose the arrangement, and but for magnetic metals and some other magnets set the film's thinning and inner displacements and each slab's far face, which DFT holds as they are. r²SCAN+rVV10 in our DFT code (PAW, 480 eV, dipole correction) relaxed up to 6 Å on each side of the interface, and the same atoms of each slab alone, for up to three pairs of endings. The values are those of the pair with the highest work of separation less the cost of its two cuts, which is the potential's less what the bare slabs gain in DFT.", "check_against_measurements": {"summary": "The works were compared with published values for 30 pairs. The 6 pairs of solid elements, whose values rest on estimated surface energies, were 0.27 J/m² off (root mean square), but the 24 of a metal on a carbide, nitride or boride, mostly measured as liquid drops and then raised by 28% (the median by which the solid metals' calculated surface energies exceed their liquids' measured surface tensions), were 1.3 J/m² too high on average, and their differences hardly beat predicting none (1.15 against 1.26 J/m²). The work functions of 41 faces, nearly all of elements, were 0.31 eV off, and 0.11 eV too low on average. Works between other compounds, and the distance, are unchecked. About a fifth of the library was added after this comparison: most of its magnets, ordered alloys and semimetals, every crystal of over 24 atoms, and those with Pr, Nd or a noble gas.", "properties": {"work of separation": {"bar": "missed, with an error in a change of 1.18 J/m², against a bar of 0.45 and 1.44 for predicting no change", "least_change_taken_as_resolved": "1.45 J/m²"}, "contact potential": {"bar": "missed, with an error in a change of 0.41 eV, against a bar of 0.30 and 0.82 for predicting no change", "least_change_taken_as_resolved": "0.45 eV"}}}, "warnings": ["Nothing tests how far the two crystals would react in time, or whether this interface could be grown. Other faces, endings or oxygen contents can give very different values."], "caution": "Some of these results are doubtful; see the notes after them.", "substrate": {"formula": "Sb2Te", "space_group": "P-3m1", "lattice_lengths_A": [4.316, 4.316, 17.768], "face": "(0001)", "cells_in_the_ending": 1, "outer_planes_before_relaxing": "Sb, Sb at 1.5 Å", "on_the_relaxed_bare_face": "each element's outermost atom lies at a depth of 0.0 Å for Sb and 7.9 Å for Te", "bare_work_function_eV": 4.34}, "film": {"formula": "AuSn", "space_group": "P6_3/mmc", "lattice_lengths_A": [4.334, 4.334, 5.586], "face": "(0001)", "cells_in_the_ending": 1, "outer_planes_before_relaxing": "Au, Sn at 1.4 Å, Au at 2.8 Å", "on_the_relaxed_bare_face": "each element's outermost atom lies at a depth of 0.0 Å for Au and 1.2 Å for Sn", "note": "The lattice lengths are the unstrained crystal's, and the bare levels the strained film's.", "bare_work_function_eV": 4.67}, "fit": "1 cell of AuSn(0001) on 1 of Sb₂Te(0001), with [1-210] along [11-20], in 16.1 Å² and 19 atoms; the film is strained by −0.4% and −0.4% in the plane and +0.7% along its normal", "values": {"work_of_separation_J_per_m2": 1.32, "shortest_distance_across_A": 2.87, "contact_potential_eV": 0.33}, "standard_errors": {"contact_potential_eV": 0.07}, "definitions": {"work_of_separation_J_per_m2": "The energy to part the interface into two relaxed slabs, with the film still strained.", "shortest_distance_across_A": "The shortest distance between an atom of the substrate and one of the film.", "contact_potential_eV": "The film's work function less the substrate's, on the bare faces that join.", "standard_errors": "Rough allowances for tied endings, a field in a slab, charge in r²SCAN's bands or a semimetal's gap on the k-mesh. They aren't statistical, and leave out the method's own error."}, "search": ["the learned potential PET-MAD, with D3's dispersion, relaxed 64 placings of 4 pairs of endings, and has a work of separation of 1.45 J/m² for this one", "Sb₂Te ends, before relaxing and in one cell of its face, in Sb, Sb at 1.5 Å", "AuSn ends, before relaxing and in one cell of its face, in Au, Sn at 1.4 Å, Au at 2.8 Å"], "other_endings": ["in the same DFT with Sb₂Te ending in Te, Sb at 1.7 Å, which ranks 0.21 J/m² behind: contact potential +0.26 eV and work of separation 1.11 J/m², with a bare work function of 4.41 eV for Sb₂Te and Au–Te nearest across (its joined cell's furthest atom, of Te, moved 0.10 Å)", "in the same DFT with AuSn ending in Sn, Au at 1.4 Å, Sn at 2.8 Å, which ranks 0.50 J/m² behind: contact potential +0.01 eV and work of separation 0.84 J/m², with a bare work function of 4.35 eV for AuSn and Sn–Sb nearest across (its joined cell's furthest atom, of Sn, moved 0.15 Å)"], "bonding": "shortest distance across 2.87 Å (Au–Sb, the film's atom first); contacts within 1.17 times their covalent radii and 0.7 Å of both atoms' shortest: Au–Sb 18.6 per nm² at 2.87–2.94 Å", "structure": {"cell_A": [[4.316, 0.0, 0.0], [-2.158, 3.738, 0.0], [0.0, 0.0, 43.2]], "symbols": "Te Sb Te Sb Te Sb Sb Sb Sb Sn Au Sn Au Sn Au Sn Au Sn Au", "substrate_atoms": 9, "positions_from_the_learned_potential_A": [[0.0, 2.49, 7.02], [2.16, 1.25, 8.7], [0.0, 0.0, 10.67], [0.0, 2.49, 12.58], [2.16, 1.25, 14.28], [0.0, 0.0, 16.83], [0.0, 2.49, 18.38], [2.15, 1.24, 20.42], [2.15, 3.73, 22.1], [2.16, 1.25, 36.18], [-0.0, 2.5, 34.97], [0.0, 0.01, 33.51], [0.0, 2.5, 32.08], [2.16, 1.26, 30.67], [0.0, 2.5, 29.26], [0.0, 0.01, 27.86], [0.0, 2.5, 26.46], [2.16, 1.25, 25.09], [-0.01, 2.49, 23.63]], "relaxed_positions_A": [[0.0, 2.49, 7.02], [2.16, 1.25, 8.7], [0.0, 0.0, 10.67], [0.0, 2.49, 12.58], [2.16, 1.25, 14.28], [0.0, 0.0, 16.83], [0.04, 2.47, 18.4], [2.13, 1.27, 20.43], [2.19, 3.72, 22.14], [2.14, 1.26, 36.22], [-0.02, 2.51, 35.01], [-0.02, 0.02, 33.56], [-0.02, 2.51, 32.12], [2.14, 1.26, 30.71], [-0.02, 2.51, 29.31], [-0.0, 0.01, 27.86], [-0.03, 2.51, 26.49], [2.12, 1.27, 25.08], [-0.02, 2.51, 23.66]], "largest_force_eV_per_A": 0.012}, "notes_on_the_results": {"warnings": ["Sb₂Te has few states at its Fermi level, which its faces, strain or doping can therefore move, and it's calculated without spin–orbit coupling. On this k-mesh its slab shows a gap of 0.13 eV, within which that level is unsure, and the standard errors allow half of it."]}, "run_times": ["structure search with the learned potential PET-MAD and D3 (19 atoms): 83 s on 16 vCPUs (AMD EPYC).", "r²SCAN+rVV10 relaxation of a slab in our DFT code, 7 runs (9 to 19 atoms): 14 to 100 s each on 16 vCPUs (AMD EPYC, Intel Xeon).", "r²SCAN+rVV10 single point of a slab in our DFT code, 7 runs (9 to 19 atoms): 21 to 279 s each on 16 vCPUs (AMD EPYC, Intel Xeon)."]}